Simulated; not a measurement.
{"step": "CH3C(CH3)N* → CH3C(CH2)N* + H*", "face": "NiSi(010)", "about": "Part of a network of reactions for the thermal atomic layer deposition of NiSi on itself. The slab was cut from the crystal at rev-vdW-DF2's lattice (a = 5.156, b = 3.364, c = 5.600 Å), and is 6.7 Å thick, with its lowest 40% of atoms held and Ni and Si outermost. In rev-vdW-DF2 its surface energy is 16% above that of the lowest face that was tried, (111), at chemical potentials midway between those of the film's equilibria with its two neighbouring solids. In rev-vdW-DF2's tests of this slab with Cl, CO and an adatom, a finer k-mesh than the energies' moved an energy of adsorption by up to 0.01 eV (0.9%), a wider cell (where the site was the same) by 0.05 eV (3.9%), and more held layers by 0.03 eV (2.3%), where the percentages are of those energies' mean size. Large adsorbates in the wide cell also shift the top atoms sideways, by up to 0.5 Å, which those tests don't cover. ", "method": "Plane-wave PAW DFT in our DFT code. rev-vdW-DF2 made the structures and vibrations, from starts that learned potentials proposed, and r²SCAN+rVV10, optB88-vdW and RPBE are single points on those structures. optB88-vdW is close kin to rev-vdW-DF2, so their agreement shows little, and RPBE has no dispersion, so it binds large fragments too weakly. A star marks what is adsorbed. Each fragment is alone in its cell on a clean face, where a film that grows is crowded and rough. Energies are electronic, with no zero-point energy unless they say so. The slab is Ni40Si40, with its lowest 32 atoms held, in a cell of 1.16 nm² by 25 Å, with a dipole correction. Its k-mesh is 2×2 shifted for structures and 3×3 shifted for energies, which are extrapolated from a Gaussian smearing of 0.2 eV. Each energy had a search for lower electronic states. rev-vdW-DF2's also tested for a magnet, and the other methods have spin only where it found one. Wavenumbers are with the slab held still, so by the reduced mass the stretch of a bond to one of its atoms is too low, by up to about half where that atom is much the lighter. Reactants and products are each at their lowest found, and apart, from runs that aren't among those timed here. Atoms count as bonded within 1.22 times the sum of their covalent radii plus 0.1 Å, and hollows of different stacking aren't told apart.", "search": "The learned potential PET-MAD began 18 scans and 40 guesses with the bonds half made, and refined the lowest, which it also tried at 24 other places. Another learned potential climbed from 32 copies of the lowest tops. DFT tried 3 of the lowest paths, and a lower one may exist. Moves between sites and conformers are taken to be faster than the step. One calculator jumped between all these structures, which is the likely cause of any warning on its trajectory's energy.", "known_errors": ["Against 15 barriers of small molecules on Ru, Rh, Ir and NiAl, derived from measurements (three are those of functionals that match molecular beams, one of them RPBE), the mean absolute error was 0.41 eV (46% of the mean size) in rev-vdW-DF2, 0.50 (55%) in r²SCAN+rVV10, 0.35 (39%) in optB88-vdW and 0.16 (18%) in RPBE. On average rev-vdW-DF2 put the 7 from the gas 0.56 eV (77%) too low, the 5 splittings on the surface 0.29 eV (31%) too low and the 3 recombinations 0.28 eV (22%) too high. In rev-vdW-DF2, 29 differences between them of over 0.2 eV (0.87 on average) were 58% off, and 86% had the right sign. So rev-vdW-DF2 missed our pass mark (0.2 eV and 25%, with differences under 50% off and 85% right in sign). RPBE met it. Trends between faces are barely tested. No measured case had a halogen, a precursor or a large ligand, or was on Mo or a silicide.", "A random 162 steps were searched again on PET-MAD alone, about three times as hard and from another seed. In rev-vdW-DF2 its top was over 0.1 eV lower (about 14% of a typical barrier) in 24, and that much higher in 11. Only 10 of the lower ones were converged saddles that lead to the products, and those were at most 0.5 eV lower.", "As a test of the program alone, VASP made r²SCAN+rVV10 single points on the same structures for 1099 steps of smaller fragments without spin. Its barriers differed from our DFT code's by a mean 0.004 eV (0.6% of their mean size), and by at most 0.03."], "outcome": "The top is a saddle that was converged on DFT's forces, with a negative curvature along its mode. DFT relaxations from its two sides gave the structures before and after it. Those could stop at 0.05 eV/Å, so either may be a shelf and no true minimum.", "top_above_the_reactants_eV": {"rev-vdW-DF2": 0.78, "r²SCAN+rVV10": 0.79, "optB88-vdW": 0.79, "RPBE": 0.99, "range": "0.21 eV, 25% of their mean size (0.01 eV without RPBE)"}, "reaction_energy_eV": {"rev-vdW-DF2": -0.14, "r²SCAN+rVV10": -0.32, "optB88-vdW": -0.12, "RPBE": 0.2, "range": "0.52 eV, 267% of their mean size (0.20 eV without RPBE)", "signs": "differ, but only by RPBE's"}, "rates": {"about": "By transition-state theory, at kT/h over the highest in free energy of the top and the two sides, with no tunnelling, diffusion or count of equivalent paths. Where two fragments meet, a constant is per site, and is to be multiplied by both coverages. The adsorbate's atoms vibrate harmonically on a rigid slab, with imaginary modes and those under 50 cm⁻¹ raised to that, which understates the entropy of what is loosely bound.", "°C": [200, 300, 400], "forward": {"rev-vdW-DF2_zero_point_change_to_the_top_eV": -0.17, "rev-vdW-DF2_prefactor_over_the_top_at_300_°C_per_s": "4.8e+11", "log10_rate_constant_per_s": {"rev-vdW-DF2": [5.1, 6.3, 7.1], "r²SCAN+rVV10": [5.1, 6.2, 7.1], "optB88-vdW": [5.0, 6.2, 7.0], "RPBE": [3.0, 4.5, 5.6], "range": [2.1, 1.8, 1.5], "range_without_RPBE": [0.1, 0.1, 0.1]}}, "backward": {"rev-vdW-DF2_zero_point_change_to_the_top_eV": -0.07, "rev-vdW-DF2_prefactor_over_the_top_at_300_°C_per_s": "1.8e+13", "log10_rate_constant_per_s": {"rev-vdW-DF2": [4.2, 5.8, 7.0], "r²SCAN+rVV10": [2.2, 4.2, 5.6], "optB88-vdW": [4.2, 5.9, 7.0], "RPBE": [5.6, 7.0, 7.9], "range": [3.4, 2.8, 2.3], "range_without_RPBE": [2.0, 1.7, 1.4]}}}, "in_rev-vdW-DF2": {"apart": {"CH3C(CH3)N*": "N to 2 Si", "CH3C(CH2)N*": "C to 1 Si; N to 2 Si", "H*": "H to 1 Si"}, "along_the_path": {"before": {"eV_against_the_top_on_the_structures_mesh": -0.79, "parting_C1–H4_Å": 1.11, "bonded": "N to 2 Si"}, "top": {"eV_against_the_top_on_the_structures_mesh": 0.0, "parting_C1–H4_Å": 1.58, "bonded": "H to 1 Si; N to 2 Si"}, "after": {"eV_against_the_top_on_the_structures_mesh": -0.55, "parting_C1–H4_Å": 3.23, "bonded": "H to 1 Si; N to 2 Si"}}, "at_the_top": {"bonds_to_the_slab_Å": {"H4–Si(s)": [1.7], "N10–Si(s)": [1.84, 1.86]}, "own_bonds_Å": {"C1–C5": 1.4, "C5–C6": 1.5, "C5–N10": 1.37}, "bader_charge_e": -1.46, "bader_charges_e": {"C1": -0.08, "C5": 0.45, "C6": 0.01, "N10": -1.73}, "work_function_eV": {"clean": 5.01, "with_it": 4.38}, "largest_move_of_a_slab_atom_Å": 0.31, "wavenumbers_cm-1": "1024i 83 117 135 197 274 287 317 480 512 616 676 799 861 973 988 1003 1038 1112 1306 1343 1354 1410 1422 1483 2892 2967 2985 3040 3108", "structure_Å": "C1 0.00 0.00 2.65; H2 0.30 0.42 3.61; H3 -1.00 0.28 2.30; H4 0.62 1.02 1.61; C5 0.52 -1.25 2.28; C6 1.62 -1.89 3.06; H7 1.71 -1.45 4.06; H8 2.59 -1.78 2.53; H9 1.44 -2.98 3.16; N10 0.14 -1.81 1.09; Si(s) 1.12 1.71 0.15; Si(s) 0.98 -3.12 0.07; Si(s) -0.97 -0.92 -0.07"}}, "run_times": ["a search for a fragment's poses with the learned potential PET-MAD (90 atoms): 580 s on 16 vCPUs (AMD EPYC).", "a search for a step's saddles with the learned potential PET-MAD (90 atoms): 935 s on 16 vCPUs (AMD EPYC).", "rev-vdW-DF2 search for a saddle and its ends in our DFT code, with the learned potential PET-MAD choosing the steps, 2 runs (90 atoms): 587 to 2,339 s each on 16 vCPUs (AMD EPYC, Intel Xeon).", "rev-vdW-DF2 relaxation of a slab in our DFT code (80 atoms): 40 s on 16 vCPUs (Intel Xeon).", "rev-vdW-DF2 single point on a slab in our DFT code, with a search for lower electronic states, 3 runs (80 to 90 atoms): 38 to 545 s each on 16 vCPUs (AMD EPYC, Intel Xeon).", "r²SCAN+rVV10 single point on a slab in our DFT code, with a search for lower electronic states, 2 runs (80 to 90 atoms): 156 to 477 s each on 16 vCPUs (AMD EPYC, Intel Xeon).", "optB88-vdW single point on a slab in our DFT code, with a search for lower electronic states, 2 runs (80 to 90 atoms): 35 to 138 s each on 16 vCPUs (AMD EPYC, Intel Xeon).", "RPBE single point on a slab in our DFT code, with a search for lower electronic states, 2 runs (80 to 90 atoms): 28 to 36 s each on 16 vCPUs (AMD EPYC).", "searches for saddles and their ends with a learned potential, and not DFT (90 atoms): 21 s on one shared H100.", "rev-vdW-DF2 force constants of an adsorbate by finite differences in our DFT code, 2 runs (90 atoms): 633 to 700 s each on 16 vCPUs (AMD EPYC)."]}